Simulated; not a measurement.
{"formula": "Mg30NiFeO32", "space_group": "P4/mmm", "property": "phonon spectrum", "method": {"name": "harmonic phonons by finite displacements in r²SCAN+U", "program": "The DFT code for the forces and phonopy 4.13 for the interpolation, with our own scripts for the force constants and sums", "known_error": "In our tests of r²SCAN on magnetic insulators, mostly with a U, the highest optical frequency at Γ, without any longitudinal shift, was typically 1% from the measured one and at worst 35% (17 crystals), and the entropy, which lacks the spins' part, up to 22% too low (4)."}, "notes": ["The force constants are from frozen waves at 6 distinct wavevectors, on a superlattice that is at least 16 Å across.", "The LO–TO splitting is from Born charges and ε∞ found by perturbation theory with PBEsol+U, on the crystal as relaxed in PBEsol+U, with a U of 3.5 eV on Fe and 6.2 eV on Ni, so the longitudinal modes and the highest frequency are less sure than the rest.", "The optical frequencies at Γ are without the shift of the longitudinal modes.", "The sums over the modes are given whether or not the crystal survives to each temperature, and leave out anharmonicity, thermal expansion and the spins' part.", "But for a few atoms, the crystal's cell is nearly 32 copies of a smaller one.", "The smaller cell's bands and phonon branches are folded into this one's zone, so a gap may be direct, or a state or mode lie at Γ, only by that folding.", "The forces are those of its calculated ferrimagnetic order at 0 K.", "An instability between the calculated wavevectors could be missed, as could a weak one to a uniform strain.", "The Debye temperature is that of a Debye spectrum with the same mean frequency, and can lie far from the usual one, which rests on the sound waves.", "The dispersion's lines are in the reciprocal axes of the conventional cell, and run from Γ up to the wave that doubles the primitive cell. A point with * is interpolated, which is least sure for the lowest branches, and can make a real mode imaginary. At ζ = 0 the longitudinal modes have their shift for that direction. Only the lowest and the highest modes are listed, and … stands for the rest.", "The remaining notes are on the crystal's structure and ground state.", "In our tests on oxides, the gap in r²SCAN with a U missed measured ones by 0.5 eV on average, and was about as often too wide as too narrow.", "r²SCAN+U can choose the wrong magnetic order, or give one to a crystal that really has none."], "caution": "The crystal's structure or ground state is in some doubt; see the notes after the results.", "values": {"has_imaginary_modes": false, "highest_frequency_cm-1": 696, "optical_frequencies_at_gamma_cm-1": [178, 193, 193, 197, 197, 209, 215, 215, 215, 218, 218, 219, 221, 245, 245, 250, 250, 250, 264, 264, 264, 265, 267, 267, 268, 268, 268, 274, 274, 274, 275, 279, 284, 284, 285, 288, 288, 292, 293, 293, 310, 312, 312, 313, 319, 319, 323, 324, 324, 325, 325, 326, 326, 326, 327, 329, 333, 340, 342, 342, 346, 346, 348, 355, 355, 357, 357, 360, 362, 364, 364, 368, 368, 368, 371, 371, 371, 371, 372, 372, 372, 374, 374, 375, 375, 377, 377, 377, 378, 378, 379, 380, 381, 391, 394, 394, 400, 403, 403, 405, 408, 411, 411, 412, 412, 414, 415, 415, 417, 417, 417, 418, 420, 420, 420, 422, 422, 422, 424, 424, 425, 425, 426, 426, 436, 436, 446, 446, 446, 449, 451, 451, 452, 452, 452, 452, 452, 453, 454, 457, 458, 459, 461, 461, 463, 466, 471, 471, 496, 496, 496, 496, 497, 497, 502, 504, 504, 507, 509, 509, 530, 532, 532, 550, 552, 552, 556, 572, 572, 572, 578, 582, 582, 586, 586, 586, 587, 587, 590, 595, 597, 600, 607, 618, 618, 619, 630, 631, 633], "highest_longitudinal_frequency_at_gamma_cm-1": 695, "frequencies_at_zone_boundary_cm-1": {"X": [117, 117, 119, 119, 169, 174, 197, 205, 206, 209, 211, 214, 231, 232, 233, 233, 233, 236, 249, 254, 259, 260, 261, 262, 262, 263, 263, 266, 270, 270, 272, 272, 273, 274, 275, 275, 279, 284, 285, 288, 290, 291, 297, 298, 298, 299, 300, 300, 300, 303, 312, 314, 315, 318, 318, 318, 318, 322, 339, 341, 346, 347, 352, 355, 355, 359, 362, 362, 362, 363, 363, 364, 364, 365, 367, 368, 368, 369, 369, 372, 373, 377, 386, 387, 387, 389, 391, 391, 392, 396, 396, 396, 397, 398, 400, 400, 400, 403, 404, 404, 405, 405, 405, 406, 407, 407, 407, 408, 408, 410, 412, 412, 412, 412, 413, 415, 417, 418, 420, 422, 422, 423, 423, 426, 428, 428, 433, 434, 435, 435, 436, 436, 437, 438, 442, 445, 446, 452, 453, 459, 464, 464, 466, 466, 470, 470, 476, 479, 479, 480, 481, 485, 486, 487, 488, 490, 491, 493, 493, 499, 522, 526, 526, 527, 530, 532, 535, 537, 539, 539, 540, 541, 563, 567, 585, 588, 588, 589, 592, 595, 601, 607, 618, 620, 622, 624, 628, 630, 631, 638, 683, 688], "Z": [118, 118, 120, 120, 166, 182, 183, 202, 202, 225, 225, 227, 227, 227, 230, 233, 234, 236, 236, 241, 253, 253, 260, 260, 260, 268, 269, 269, 269, 270, 271, 274, 274, 277, 277, 280, 282, 282, 285, 285, 291, 292, 292, 293, 293, 298, 301, 304, 304, 307, 309, 312, 312, 317, 320, 322, 322, 323, 333, 333, 344, 355, 355, 358, 358, 361, 361, 361, 362, 363, 363, 364, 365, 365, 365, 365, 366, 366, 367, 369, 369, 385, 386, 391, 391, 394, 395, 395, 396, 396, 396, 397, 398, 399, 399, 400, 401, 402, 402, 405, 405, 406, 406, 407, 407, 408, 408, 410, 410, 411, 412, 412, 412, 412, 415, 418, 419, 419, 419, 421, 424, 425, 425, 425, 428, 428, 428, 429, 429, 429, 432, 432, 437, 437, 446, 446, 449, 452, 453, 457, 458, 458, 464, 464, 467, 468, 468, 476, 476, 478, 485, 485, 487, 487, 489, 489, 489, 492, 500, 500, 519, 524, 524, 532, 532, 534, 534, 535, 538, 540, 540, 543, 560, 573, 586, 586, 589, 595, 595, 597, 599, 610, 611, 611, 625, 627, 627, 631, 634, 636, 682, 695], "M": [142, 142, 149, 149, 160, 165, 172, 172, 208, 208, 211, 211, 222, 231, 238, 238, 243, 243, 244, 248, 249, 253, 258, 258, 258, 258, 258, 259, 269, 269, 269, 271, 277, 277, 288, 288, 288, 291, 291, 292, 293, 294, 294, 294, 294, 295, 297, 299, 300, 300, 301, 302, 306, 309, 312, 312, 314, 314, 325, 327, 327, 329, 330, 330, 374, 374, 375, 375, 378, 383, 383, 383, 384, 384, 386, 387, 387, 388, 388, 388, 389, 389, 391, 392, 392, 392, 392, 393, 394, 394, 394, 394, 396, 396, 399, 401, 401, 403, 403, 405, 406, 406, 407, 407, 408, 410, 413, 413, 413, 413, 414, 414, 414, 414, 415, 415, 416, 416, 416, 417, 419, 419, 423, 424, 425, 425, 426, 427, 429, 429, 432, 432, 435, 435, 435, 435, 435, 436, 444, 453, 453, 455, 456, 456, 459, 460, 460, 463, 463, 479, 479, 480, 481, 481, 487, 488, 489, 494, 494, 499, 524, 525, 527, 527, 540, 540, 547, 547, 549, 551, 551, 552, 555, 558, 558, 558, 561, 562, 567, 569, 618, 622, 626, 626, 628, 628, 631, 642, 674, 674, 682, 692], "R": [142, 144, 145, 148, 161, 163, 174, 177, 198, 210, 210, 211, 230, 234, 239, 240, 241, 241, 245, 249, 249, 251, 252, 253, 256, 256, 260, 262, 268, 269, 272, 275, 275, 276, 287, 288, 289, 292, 292, 292, 292, 292, 293, 294, 295, 296, 296, 296, 297, 302, 302, 302, 307, 309, 310, 310, 316, 317, 320, 325, 330, 330, 330, 331, 371, 373, 373, 376, 377, 380, 382, 383, 384, 386, 386, 386, 386, 387, 388, 388, 388, 389, 390, 390, 392, 393, 393, 394, 394, 395, 396, 398, 398, 399, 399, 400, 400, 400, 402, 403, 404, 406, 407, 408, 408, 409, 410, 410, 410, 411, 411, 412, 412, 414, 416, 416, 417, 417, 418, 420, 420, 421, 422, 426, 426, 428, 431, 432, 432, 433, 434, 435, 436, 437, 438, 439, 441, 441, 442, 447, 449, 449, 450, 450, 452, 452, 461, 471, 474, 474, 476, 476, 476, 482, 486, 486, 488, 495, 496, 501, 518, 522, 525, 526, 543, 545, 546, 549, 549, 550, 550, 552, 552, 557, 558, 562, 563, 565, 566, 574, 614, 617, 628, 628, 630, 630, 631, 638, 678, 681, 682, 685], "A": [162, 165, 165, 168, 176, 176, 178, 178, 182, 182, 183, 183, 183, 183, 185, 186, 232, 236, 236, 240, 243, 243, 274, 274, 278, 279, 279, 279, 280, 280, 281, 282, 282, 283, 283, 283, 283, 283, 286, 289, 297, 297, 307, 309, 314, 314, 321, 323, 323, 323, 327, 327, 328, 328, 328, 329, 330, 330, 330, 330, 330, 331, 331, 331, 331, 332, 332, 332, 332, 332, 333, 343, 379, 379, 381, 381, 381, 383, 384, 384, 388, 388, 388, 390, 390, 390, 394, 397, 399, 399, 403, 404, 404, 404, 404, 407, 408, 408, 409, 409, 410, 411, 411, 412, 412, 414, 414, 415, 415, 415, 417, 417, 418, 420, 423, 426, 431, 431, 434, 435, 435, 435, 436, 436, 437, 437, 437, 437, 438, 438, 438, 438, 439, 440, 441, 441, 441, 442, 444, 444, 447, 451, 451, 451, 452, 452, 452, 452, 453, 453, 453, 453, 454, 454, 458, 458, 458, 461, 462, 482, 546, 546, 548, 548, 552, 552, 553, 553, 555, 560, 560, 561, 561, 562, 563, 563, 563, 565, 566, 566, 566, 567, 568, 584, 668, 668, 674, 678, 678, 679, 679, 690]}, "dispersion_cm-1": {"(ζ, 0, 0)": {"ζ = 0": [0, 0, 0, 178, 193, 193, 197, 197, 209, 215, 215, 215, 218, 218, 219, 221, 245, 245, 250, 250, 250, 264, 264, "…", 619, 630, 631, 633, 691], "ζ = 1/4*": [61, 61, 89, 164, 166, 195, 197, 199, 202, 210, 217, 222, 225, 226, 229, 237, "…", 622, 622, 632, 635, 661, 692], "ζ = 1/2": [117, 117, 119, 119, 169, 174, 197, 205, 206, 209, 211, 214, 231, 232, 233, 233, 233, "…", 630, 631, 638, 683, 688]}, "(ζ, ζ, 0)": {"ζ = 0": [0, 0, 0, 178, 193, 193, 197, 197, 209, 215, 215, 215, 218, 218, 219, 221, 245, 245, 250, 250, 250, 264, 264, "…", 619, 630, 631, 633, 691], "ζ = 1/4*": [74, 87, 131, 164, 169, 174, 184, 196, 206, 210, 214, 219, 221, 223, 223, "…", 636, 643, 659, 666, 694], "ζ = 1/2": [142, 142, 149, 149, 160, 165, 172, 172, 208, 208, 211, 211, 222, 231, 238, 238, 243, 243, 244, 248, "…", 631, 642, 674, 674, 681, 692]}, "(0, 0, ζ)": {"ζ = 0": [0, 0, 0, 178, 193, 193, 197, 197, 209, 215, 215, 215, 218, 218, 219, 221, 245, 245, 250, 250, 250, 264, 264, "…", 619, 630, 631, 633, 695], "ζ = 1/4*": [61, 61, 90, 168, 168, 180, 198, 198, 214, 219, 219, 220, 222, 224, 224, 232, 240, 244, 244, 247, 259, 259, "…", 623, 623, 632, 634, 663, 696], "ζ = 1/2": [118, 118, 120, 120, 166, 182, 183, 202, 202, 225, 225, 227, 227, 227, 230, 233, 234, 236, 236, 241, 253, 253, "…", 631, 634, 636, 682, 695]}}, "density_of_states": {"bin_width_cm-1": 40, "percent_of_modes": [0, 0, 1, 1, 3, 4, 8, 12, 6, 15, 20, 10, 4, 6, 5, 3, 2, 1]}, "mean_frequency_cm-1": 395, "mean_frequency_by_element_cm-1": {"Mg": 351, "Ni": 230, "Fe": 229, "O": 447}, "debye_temperature_of_the_mean_frequency_K": 758, "widest_gap_cm-1": 0, "zero_point_energy_meV_per_atom": 73.5, "vibrational_free_energy_meV_per_atom": {"50 K": 73, "100 K": 73, "200 K": 69, "298 K": 58, "600 K": -10, "1000 K": -156}, "vibrational_entropy_J_per_K_mol_atoms": {"50 K": 0.1, "100 K": 1.4, "200 K": 7.4, "298 K": 13.8, "600 K": 28.6, "1000 K": 40.7}, "isochoric_heat_capacity_J_per_K_mol_atoms": {"50 K": 0.5, "100 K": 4.2, "200 K": 13.5, "298 K": 18.4, "600 K": 23.0, "1000 K": 24.2}, "isochoric_specific_heat_at_298_K_J_per_g_K": 0.87, "mean_on_site_force_constant_N_per_m": {"Mg": 192, "Ni": 207, "Fe": 199, "O": 199}, "rms_displacement_along_one_axis_at_298_K_Å": {"Mg": 0.063, "Ni": 0.058, "Fe": 0.06, "O": 0.063}, "rms_displacement_along_one_axis_at_0_K_Å": {"Mg": 0.047, "Ni": 0.037, "Fe": 0.038, "O": 0.051}, "rms_displacement_by_axis_at_298_K_Å": {"Mg": {"c": 0.063, "perpendicular to c": 0.063}, "Ni": {"c": 0.058, "perpendicular to c": 0.058}, "Fe": {"c": 0.063, "perpendicular to c": 0.059}, "O": {"c": 0.063, "perpendicular to c": 0.063}}}, "structure": {"cell": {"a": 8.425, "c": 8.401}, "sites": [["Mg", "1a", 0, 0, 0], ["Mg", "1c", 0.5, 0.5, 0], ["Mg", "2e", 0, 0.5, 0.5], ["Mg", "2f", 0, 0.5, 0], ["Mg", "4j", 0.2499, 0.2499, 0], ["Mg", "4k", 0.2497, 0.2497, 0.5], ["Mg", "8s", 0.2493, 0, 0.2508], ["Mg", "8t", 0.2485, 0.5, 0.2502], ["Ni", "1b", 0, 0, 0.5], ["Fe", "1d", 0.5, 0.5, 0.5], ["O", "2g", 0, 0, 0.2484], ["O", "2h", 0.5, 0.5, 0.2498], ["O", "4i", 0, 0.5, 0.2491], ["O", "4l", 0.2498, 0, 0], ["O", "4m", 0.2504, 0, 0.5], ["O", "4n", 0.2504, 0.5, 0], ["O", "4o", 0.2432, 0.5, 0.5], ["O", "8r", 0.2501, 0.2501, 0.2502]], "relaxed_in": "r²SCAN+U (U = 2.4 eV on Ni and 2.5 eV on Fe)", "starting_structure": "a calculated one from the Materials Project"}, "ground_state": {"method": "r²SCAN+U", "program": "dft", "energy_above_hull_meV_per_atom": 5, "magnetic_order": "ferrimagnetic", "kind_of_order_is_decided_in_this_method": false}, "notes_on_the_results": {"notes": ["The zone's boundary is listed only where a wave doubles the cell. The softest mode there has 53% of its kinetic energy on Mg, 34% on O and 13% on Ni, and moves the atoms mostly perpendicular to c. Ni moves furthest.", "The spectrum has no gap wider than 6 cm⁻¹.", "The remaining notes are on the crystal's structure and ground state.", "The lowest calculated mixture of competing phases rests on the fitted energy of Ni, with which that metal's compounds are usually off by 0.1 eV for each of its atoms, and seldom by over 0.3. Alloys and other metal-rich compounds of Ni are left out in r²SCAN+U, and one of them might lower the mixture.", "The magnetic order is undecided, since the lowest states are too close to rank with confidence."]}, "run_times": {"this_property": ["r²SCAN+U single point, 149 runs (spin-polarised): from 50 s (64 atoms, 32 k-points) to 19 min (128 atoms, 16 k-points) on 16 vCPUs, summing to 17 h.", "PBEsol+U single point, 3 runs (64 atoms, spin-polarised): from 16 s (3×3×3 k-mesh) to 33 s (5×5×5 k-mesh) on 16 vCPUs (Intel Xeon), summing to 71 s.", "PBEsol+U search for the lowest filling of the orbitals (64 atoms, 4 k-points, spin-polarised, light settings): 87 s on 4 vCPUs (AMD EPYC).", "PBEsol+U relaxation (64 atoms, 3×3×3 k-mesh, spin-polarised, 6 steps): 31 s on 16 vCPUs (Intel Xeon).", "PBEsol+U single point with band energies, 2 runs (64 atoms, 5×5×5 k-mesh, spin-polarised): 1.7 min (bands at 66 k-points) and 2.0 min (bands at 52 k-points) on 16 vCPUs (Intel Xeon).", "PBEsol+U DFPT permittivity and Born charges with their ground state (64 atoms, 3×3×3 k-mesh, further k-points of its own for the field's response, spin-polarised): 5.9 min on 16 vCPUs (Intel Xeon).", "phonopy, phonon spectrum and thermal properties from given force constants (64 atoms): 12 s on 4 vCPUs (AMD EPYC).", "phonopy, phonon density of states from given force constants (64 atoms): 5 s on 4 vCPUs (AMD EPYC).", "phonopy, phonon dispersion from given force constants (64 atoms): 3 s on 4 vCPUs (AMD EPYC).", "Together these used 272 vCPU-hours."]}}